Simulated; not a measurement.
{"formula": "LiRuO2", "space_group": "Pnnm", "property": "electric field gradients and quadrupole couplings", "method": {"name": "r²SCAN", "program": "dft", "known_error": "In our tests on 74 crystals, none a known magnet or with a U, 83 quadrupole couplings lay typically 10% from the measured ones, but small ones can be far off, and in four salts with nearly degenerate d orbitals Fe's Mössbauer splittings were mostly 1.6 to 3 times too large."}, "notes": ["The gradients are for atoms at rest. Vzz is the tensor's principal value of largest size. A coupling is the size of eQVzz/h, for the isotope's tabulated quadrupole moment Q (Stone, IAEA, INDC(NDS)-0833, 2021).", "The gradients are those of the magnetic state, whose order, uneven filling of the orbitals or slight distortion can give a site a gradient or an asymmetry that the structure's symmetry forbids. Where it makes a site's atoms differ, the largest is given. An NQR line leaves out the hyperfine field of that order, which would split it.", "The remaining notes are on the crystal's structure and ground state.", "Without a U, r²SCAN can turn an insulating oxide or halide with moments into a metal.", "r²SCAN can give a metal moments that are too large, or that the real one lacks, and can choose the wrong order."], "caution": "Some of these results are doubtful; see the notes after them.", "structure": {"cell": {"a": 4.978, "b": 5.083, "c": 2.743}, "sites": [["Li", "2a", 0, 0, 0], ["Ru", "2c", 0, 0.5, 0], ["O", "4g", 0.3297, 0.2516, 0]], "relaxed_in": "r²SCAN", "starting_structure": "a calculated one from the Materials Project"}, "values": {"sites": {"Li": {"Vzz_1e21_V_per_m2": -0.07, "asymmetry": 0.25, "Vzz_axis": "along c", "isotope": "7Li", "quadrupole_coupling_size_MHz": 0.069, "highest_NQR_line_MHz": 0.035}, "Ru": {"Vzz_1e21_V_per_m2": -10.4, "asymmetry": 0.52, "isotope": "101Ru", "quadrupole_coupling_size_MHz": 116, "highest_NQR_line_MHz": 33.2}, "O": {"Vzz_1e21_V_per_m2": -9.18, "asymmetry": 0.72, "isotope": "17O", "quadrupole_coupling_size_MHz": 5.69, "highest_NQR_line_MHz": 1.58}}}, "ground_state": {"method": "r²SCAN", "program": "dft", "energy_above_hull_meV_per_atom": 93, "magnetic_order": "ferromagnetic", "kind_of_order_is_decided_in_this_method": false}, "notes_on_the_results": {"notes": ["At Ru and O, a coarser mesh of k-points may change the gradient by up to a quarter, or by 0.04 × 10²¹ V/m² where it is small.", "The remaining notes are on the crystal's structure and ground state.", "The magnetic order is undecided, since the lowest states are too close to rank with confidence."]}, "run_times": {"this_property": ["r²SCAN single point with electric field gradients, 2 runs (8 atoms, spin-polarised): 39 s (2,592 k-points) and 60 s (5,544 k-points) on 16 vCPUs (AMD EPYC)."]}}